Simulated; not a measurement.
{"formula": "CeCoGe2", "space_group": "Cmcm", "property": "magnetic ordering temperature, exchange couplings and magnons", "method": {"name": "r²SCAN linear response, with a classical Monte Carlo", "program": "The DFT code and UppASD 6.0.2"}, "notes": ["The spins are turned slightly, with all the electrons free to relax, and the energy is mapped on E = −Σ J e·e over pairs of unit vectors, so a positive J favours parallel spins.", "The response is on a k-mesh of 360 points, with 172 empty bands and a smearing of 0.1 eV.", "The Curie–Weiss temperature is much rougher than an ordering temperature, and can have the wrong sign where couplings compete.", "The remaining notes are on the crystal's structure and ground state.", "r²SCAN leaves the 4f electron of trivalent Ce at the Fermi level, which can make an insulator a metal. A partly filled 4f shell has several states in r²SCAN, and a calculation can end in one that is up to 0.1 eV per atom above the lowest.", "r²SCAN can give a metal moments that are too large, or that the real one lacks, and can choose the wrong order."], "caution": "Some of these results are doubtful; see the notes after them.", "structure": {"cell": {"a": 4.22, "b": 16.799, "c": 4.18}, "sites": [["Ce", "4c", 0, 0.1103, 0.25], ["Co", "4c", 0, 0.3197, 0.25], ["Ge", "4c", 0, 0.4564, 0.25], ["Ge", "4c", 0, 0.7501, 0.25]], "relaxed_in": "r²SCAN", "starting_structure": "a calculated one from the Materials Project"}, "values": {"neel_temperature_K": null}, "measured": ["Measurements find no magnetic order, down to 0.02 K, by electrical resistivity, on a single crystal (with about 4% of the cobalt missing; Garmroudi et al., arXiv:2603.13111, 2026)."], "ground_state": {"method": "r²SCAN", "program": "dft", "energy_above_hull_meV_per_atom": 0, "magnetic_order": "antiferromagnetic"}, "notes_on_the_results": {"notes": ["Because of the f moments of Ce, none of the figures below is given as a value.", "In this calculation it is a metal. Its spins are Co 0.82 μB, within atomic spheres. The moment on Ce (0.83 μB) counts as induced, and not as a spin. Spin–orbit coupling is left out, and the functional describes the f moments of Ce badly, so what follows may be far from the truth.", "The chief couplings in meV, each with the first atom's number of such neighbours and how their spins lie: Co–Co −6.9 to −0.9 (4 at 3.78 Å, half opposed), −17.8 (2 at 4.18 Å, opposed), −16.1 (2 at 4.22 Å, opposed), +1.4 (2 at 5.94 Å, parallel), +0.6 (2 at 5.94 Å, parallel), +1.1 (2 at 6.41 Å, half opposed), +1.4 (2 at 7.07 Å, half opposed), +0.6 (2 at 7.07 Å, half opposed), +2.3 (2 at 8.36 Å, parallel). They are chosen by strength, number and nearness, and the strongest left out is Co–Co +1.8 (2 at 8.44 Å, parallel).", "All of one atom's couplings add up to: Co +88.9 meV. In such a sum each counts as positive where it favours this order. The model fades them out between 7 and 14 Å, and each sum is of the faded ones, though the chief couplings are given whole. Pairs that the crystal's symmetry relates have different couplings in this order, which no Heisenberg model on a rigid lattice would give. One cause may be that the order strains the cell, so that the pairs' lengths differ from those listed by up to 0.03 Å. The couplings are therefore averaged for all but the magnons, and then add up to: Co +82.1 meV. In the model, parallel spins lie 74 meV per spin above this order, with the structure held.", "In the model this order is stable against every small turn, so no spiral, canting or other order lies lower.", "In a classical Monte Carlo (UppASD) it orders at 72 K, against 318 K in mean field. In two directions or three the order has next to no stiffness against a slow twist, since its couplings are weak there, or cancel. The Monte Carlo's figure then rests on what little holds the order together, and on the shape of the sample that was simulated, so it isn't given as a value. Whether and where the real crystal orders would also depend on quantum fluctuations and on the anisotropy, which is left out. The Curie–Weiss temperature is −255 K.", "Magnons, by UppASD's linear spin-wave theory without anisotropy: their band is 254 meV wide, and long waves travel at 110 km/s in the fastest direction and 45 in the slowest. The higher magnons would be broadened by the electrons' spin flips.", "The remaining notes are on the crystal's structure and ground state.", "In its magnetic order, a distortion strains the crystal by up to 0.3% and shifts atoms by up to 0.02 Å, which is averaged out in the structure that is given."]}, "run_times": {"this_property": ["r²SCAN single point (16 atoms, 60 k-points, spin-polarised, light settings): 42 s on 16 vCPUs (AMD EPYC).", "r²SCAN single point with exchange couplings (16 atoms, 360 k-points, spin-polarised): 3.6 h on 32 vCPUs (AMD EPYC).", "UppASD, classical Heisenberg Monte Carlo temperature scan with the model's ground state and spin waves (4 spins and 308 couplings per cell, supercells of some thousands of spins): 53 s on 16 vCPUs (Intel Xeon).", "Together these used 114 vCPU-hours."]}}